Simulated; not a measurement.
{"material": "In(101) on MgB-ended MgB₂(10−14) (aluminium diboride structure)", "family": "metal films on borides", "design": {"metal": "In(101)", "substrate": "MgB2(10-14):MgB"}, "interface": "In(101) on MgB-ended MgB₂(10−14) (aluminium diboride structure)", "metal_structure": "body-centred tetragonal", "model": "A clean film on a clean face, at 0 K. It is strained to a common cell with at least six of its atoms to a layer, and never to a smaller one or a multiple of that, even where the two lattices match, so it usually meets the face at many different sites. The work of adhesion is the work to part them, or twice the metal's surface energy if that is less. The contact angle follows from it by the Young–Dupré equation.", "method": "r²SCAN+rVV10 with PAW at 450 eV, in the DFT code. The learned potential PET-MAD searched for the face's reconstruction and the film's placing, and DFT relaxed the lowest that it found, with the ceramic's lower half held and the film's outer layers rigid. There is no dipole correction. Each material's crystal and surface energy, and an insulator's band edges, were calculated once beforehand, and aren't among this design's timed runs.", "check_against_measurements": {"summary": "The work of adhesion was compared with published wetting, mostly read at second hand (Samsonov 1973, Passerone 2006 and 2007, and others). Nearly all is of liquid drops, whose works were divided by 0.78, the median ratio of the liquids' measured tensions to the calculated surface energies. On 18 pairs, changes were 1.21 J/m² off, against 1.36 for predicting none. All 18 were calculated to wet fully, though 13 were measured at over 90°, perhaps on oxidised faces. Each value is then twice the metal's surface energy, whatever the substrate. With one disputed pair, Cu on TiB₂, the method is no better than predicting no change. The height is unchecked. Those pairs are all on TiB₂, ZrB₂ and HfB₂, so the other borides are unchecked, as are films of Sb, Bi and compounds.", "properties": {"work of adhesion": {"bar": "missed, with an error in a change of 1.21 J/m² where at most 0.45 was allowed, and 55% of signs right where 80% were needed", "least_change_taken_as_resolved": "1.3 J/m²"}}}, "warnings": ["This face's ending names its highest atoms, or an ionic crystal's highest cation, which needn't make up its whole outer plane."], "caution": "Some of these results are doubtful; see the notes after them.", "work_of_adhesion_J_per_m2": 1.03, "work_to_part_J_per_m2": 1.45, "work_to_part_before_sides_relax_J_per_m2": 1.97, "work_to_part_by_PET_MAD_J_per_m2": 1.2, "given_back_as_sides_relax_J_per_m2": {"film": 0.31, "ceramic": 0.21}, "contact_angle_degrees": 0, "metal_surface_energy_J_per_m2": 0.52, "ceramic_surface_energy_mean_of_both_faces_J_per_m2": 2.19, "first_layer_above_highest_ceramic_atom_angstrom": 1.74, "first_layer_to_nearest_ceramic_atom": {"In–B": {"least_angstrom": 2.4, "mean_angstrom": 3.18, "film_atoms": 7, "film_atoms_near_the_least": 4, "near_means_within_angstrom": 0.35}, "In–Mg": {"least_angstrom": 2.92, "mean_angstrom": 3.2, "film_atoms": 7, "film_atoms_near_the_least": 6, "near_means_within_angstrom": 0.35}}, "in_the_top_angstrom_of_a_cell_of_the_bare_face": "2 Mg and 2 B", "area_angstrom2": 68.6, "film_principal_strains": [0.0425, -0.0098], "angle_as_laid_between_film_shortest_in_plane_bond_and_face_shortest_repeat_degrees": 90.0, "k_mesh": [4, 2, 1], "crystals": ["MgB₂ is indexed in P6/mmm, with a = 3.067 Å, c = 3.504 Å, as DFT relaxed it. It started from the Crystallography Open Database's entry 1000026, which PET-MAD relaxed first."], "structure_relaxed_by_PET_MAD": {"cell_angstrom": [[-2.95, -5.379, 0.0], [8.336, -8.069, 0.0], [0.0, 0.0, 29.473]], "elements": ["B", "B", "B", "B", "Mg", "Mg", "B", "B", "B", "B", "Mg", "Mg", "B", "B", "B", "B", "Mg", "Mg", "B", "B", "B", "B", "Mg", "Mg", "B", "B", "B", "B", "Mg", "Mg", "B", "B", "B", "B", "Mg", "Mg", "B", "B", "B", "B", "Mg", "Mg", "B", "B", "B", "B", "Mg", "Mg", "B", "B", "B", "B", "Mg", "Mg", "B", "B", "B", "B", "Mg", "Mg", "In", "In", "In", "In", "In", "In", "In", "In", "In", "In", "In", "In", "In", "In", "In", "In", "In", "In", "In", "In", "In", "In", "In", "In", "In", "In", "In", "In"], "positions_angstrom": [[-0.358, -2.421, 5.5], [-1.832, -5.111, 5.5], [0.374, -1.087, 5.5], [-1.101, -3.777, 5.5], [1.284, -7.702, 6.702], [2.759, -5.012, 6.702], [-1.884, -4.214, 6.947], [-0.41, -1.524, 6.947], [-2.01, -5.896, 7.169], [-0.535, -3.206, 7.169], [4.332, -7.623, 7.467], [2.857, -10.313, 7.467], [-0.538, -6.701, 7.817], [0.936, -4.011, 7.817], [0.895, -5.739, 8.002], [2.37, -3.049, 8.002], [5.888, -10.225, 8.265], [7.363, -7.536, 8.265], [2.446, -6.59, 8.505], [3.921, -3.9, 8.505], [2.435, -8.332, 8.795], [3.91, -5.642, 8.795], [-0.97, -4.717, 9.152], [0.505, -2.027, 9.152], [3.944, -9.159, 9.34], [5.418, -6.469, 9.34], [5.418, -8.218, 9.618], [3.943, -10.908, 9.618], [0.501, -7.272, 9.945], [1.972, -4.581, 9.942], [6.886, -9.025, 10.195], [5.412, -11.716, 10.192], [-2.933, -5.391, 10.482], [-1.459, -2.701, 10.483], [3.452, -7.138, 10.719], [1.974, -9.833, 10.721], [-1.464, -6.197, 11.073], [0.006, -3.506, 11.08], [0.008, -5.259, 11.376], [1.484, -2.567, 11.374], [4.923, -9.705, 11.511], [6.401, -7.007, 11.52], [1.525, -6.088, 11.888], [2.996, -3.4, 11.876], [1.536, -7.842, 12.147], [3.008, -5.158, 12.134], [-1.956, -4.182, 12.404], [-0.473, -1.48, 12.406], [3.039, -8.665, 12.654], [4.502, -5.977, 12.649], [4.488, -7.706, 12.885], [3.006, -10.415, 12.892], [-0.36, -6.804, 13.129], [1.083, -4.102, 13.138], [5.944, -8.517, 13.454], [4.476, -11.203, 13.483], [5.804, -10.188, 13.739], [7.267, -7.487, 13.752], [2.681, -6.696, 14.008], [4.081, -4.007, 13.963], [7.11, -17.778, 16.031], [6.189, -13.836, 15.202], [4.489, -16.44, 15.297], [9.817, -19.088, 16.586], [8.815, -15.194, 16.085], [3.341, -13.184, 15.928], [9.249, -22.9, 15.182], [6.083, -15.513, 18.323], [6.286, -12.203, 17.96], [3.305, -14.23, 18.719], [8.883, -17.034, 18.68], [6.006, -18.96, 18.718], [11.99, -18.82, 18.689], [8.735, -20.824, 18.757], [5.169, -17.433, 21.274], [5.242, -13.974, 21.274], [2.366, -15.896, 21.274], [7.972, -18.97, 21.274], [8.045, -15.512, 21.274], [10.775, -20.507, 21.274], [10.848, -17.048, 21.274], [7.157, -17.13, 23.973], [7.231, -13.672, 23.973], [4.354, -15.594, 23.973], [9.96, -18.667, 23.973], [7.084, -20.589, 23.973], [4.428, -12.135, 23.973], [9.887, -22.126, 23.973]]}, "structure_relaxed_by_DFT": {"cell_angstrom": [[-2.95, -5.379, 0.0], [8.336, -8.069, 0.0], [0.0, 0.0, 29.473]], "elements": ["B", "B", "B", "B", "Mg", "Mg", "B", "B", "B", "B", "Mg", "Mg", "B", "B", "B", "B", "Mg", "Mg", "B", "B", "B", "B", "Mg", "Mg", "B", "B", "B", "B", "Mg", "Mg", "B", "B", "B", "B", "Mg", "Mg", "B", "B", "B", "B", "Mg", "Mg", "B", "B", "B", "B", "Mg", "Mg", "B", "B", "B", "B", "Mg", "Mg", "B", "B", "B", "B", "Mg", "Mg", "In", "In", "In", "In", "In", "In", "In", "In", "In", "In", "In", "In", "In", "In", "In", "In", "In", "In", "In", "In", "In", "In", "In", "In", "In", "In", "In", "In"], "positions_angstrom": [[-0.358, -2.421, 5.5], [-1.832, -5.111, 5.5], [0.374, -1.087, 5.5], [-1.101, -3.777, 5.5], [1.284, -7.702, 6.702], [2.759, -5.012, 6.702], [-1.884, -4.214, 6.947], [-0.41, -1.524, 6.947], [-2.01, -5.896, 7.169], [-0.535, -3.206, 7.169], [4.332, -7.623, 7.467], [2.857, -10.313, 7.467], [-0.538, -6.701, 7.817], [0.936, -4.011, 7.817], [0.895, -5.739, 8.002], [2.37, -3.049, 8.002], [5.888, -10.225, 8.265], [7.363, -7.536, 8.265], [2.446, -6.59, 8.505], [3.921, -3.9, 8.505], [2.435, -8.332, 8.795], [3.91, -5.642, 8.795], [-0.97, -4.717, 9.152], [0.505, -2.027, 9.152], [3.944, -9.159, 9.34], [5.418, -6.469, 9.34], [5.418, -8.218, 9.618], [3.943, -10.908, 9.618], [0.505, -7.275, 9.962], [1.976, -4.586, 9.961], [6.897, -9.03, 10.188], [5.423, -11.721, 10.189], [-2.919, -5.397, 10.495], [-1.445, -2.708, 10.5], [3.464, -7.147, 10.72], [1.986, -9.842, 10.724], [-1.451, -6.202, 11.083], [0.018, -3.512, 11.091], [0.024, -5.266, 11.379], [1.505, -2.578, 11.368], [4.944, -9.718, 11.522], [6.418, -7.021, 11.532], [1.539, -6.098, 11.906], [3.012, -3.406, 11.894], [1.546, -7.846, 12.156], [3.018, -5.165, 12.155], [-1.939, -4.196, 12.421], [-0.447, -1.495, 12.422], [3.06, -8.679, 12.658], [4.53, -5.993, 12.648], [4.506, -7.721, 12.87], [3.023, -10.422, 12.884], [-0.349, -6.811, 13.166], [1.104, -4.107, 13.16], [5.985, -8.539, 13.466], [4.507, -11.228, 13.499], [5.813, -10.198, 13.758], [7.275, -7.502, 13.758], [2.72, -6.726, 14.044], [4.114, -4.03, 13.986], [7.09, -17.882, 16.064], [6.205, -13.851, 15.242], [4.536, -16.463, 15.296], [9.872, -19.074, 16.633], [8.85, -15.296, 16.124], [3.346, -13.21, 15.922], [9.28, -22.962, 15.222], [6.025, -15.416, 18.001], [6.405, -12.147, 18.007], [3.273, -14.18, 18.747], [8.757, -17.12, 18.726], [6.016, -19.072, 18.75], [12.033, -18.843, 18.703], [8.68, -20.947, 18.664], [5.184, -17.39, 21.251], [5.258, -13.932, 21.251], [2.381, -15.853, 21.251], [7.987, -18.927, 21.251], [8.061, -15.469, 21.251], [10.79, -20.464, 21.251], [10.864, -17.006, 21.251], [7.173, -17.088, 23.95], [7.246, -13.63, 23.95], [4.37, -15.551, 23.95], [9.976, -18.625, 23.95], [7.1, -20.546, 23.95], [4.443, -12.093, 23.95], [9.903, -22.083, 23.95]]}, "work_of_adhesion_is_capped": "The calculated work to part is larger than the metal's own work of cohesion, so the work of adhesion is the latter. The work to part is the interface's, and a margin of under about 0.1 J/m² doesn't settle which would break first.", "notes_on_the_results": {"warnings": ["The first layer's atoms have moved sideways against one another by 0.6 Å in rms, so that layer has turned or rearranged under the rest of the film, and the results are for that structure. In PET-MAD this placing takes 1.20 J/m² to part, against a median of 1.20 for all 16."]}, "run_times": ["search of a film's placings with PET-MAD (88 atoms): 83 s on 16 vCPUs (Intel Xeon).", "r²SCAN+rVV10 relaxation of a slab, 5 runs (28 to 88 atoms): 50 to 544 s each on 16 vCPUs (AMD EPYC, Intel Xeon)."]}